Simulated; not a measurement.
{"formula": "Fr2NiP2", "space_group": "Cmcm", "property": "refractive index and optical absorption", "method": {"name": "r²SCAN+rVV10 by independent particles, moved to HSE06's gap, without excitons, local fields, phonons or spin–orbit coupling", "program": "dft"}, "notes": ["The onsets share the error of HSE06's gap. In our tests on eight compounds of Cr, Fe, Co or Ni without moments, HSE06's gap was always wider than the measured one, by 0.5 to 2.3 eV, about as much as it lay above plain r²SCAN's.", "Coordinates of k are in the reciprocal axes of the conventional cell.", "The remaining notes are on the crystal's structure and ground state.", "Nearly all the compounds of Fr from which the hull is built are copies of like elements' compounds, so a missing competing phase is likelier than usual."], "caution": "Some of these results are doubtful; see the notes after them.", "structure": {"cell": {"a": 7.045, "b": 14.691, "c": 5.93}, "sites": [["Fr", "4c", 0, 0.2134, 0.25], ["Fr", "4c", 0, 0.5907, 0.25], ["Ni", "4a", 0, 0, 0], ["P", "8g", 0.1543, 0.9134, 0.25]], "relaxed_in": "r²SCAN+rVV10", "starting_structure": "a guess, made by putting other elements into another crystal's structure, with its cell estimated from like compounds, by learned potentials and a fit to DFT's volumes"}, "values": {"refractive_index_at_long_wavelengths": 2.62, "electronic_permittivity": 6.86, "refractive_index_at_589_nm": 3.27, "refractive_index_at_589_nm_by_polarisation": {"along a": 2.85, "along b": 3.14, "along c": 3.77}, "birefringence_at_long_wavelengths": 0.317, "birefringence_at_589_nm": 0.925, "abbe_number": null, "onset_of_direct_absorption_at_1_per_μm_eV": 1.96, "onset_above_band_gap_eV": 0.45, "onset_of_direct_absorption_at_10_per_μm_eV": 2.31, "direct_absorption_at_589_nm_per_μm": 1.7, "efficiency_of_an_ideal_solar_cell_0.5_μm_thick_by_direct_absorption_percent": 16.5}, "ground_state": {"method": "r²SCAN+rVV10", "program": "dft", "energy_above_hull_meV_per_atom": 0, "magnetic_order": "none"}, "notes_on_the_results": {"notes": ["The shift to HSE06's gap, of 1.03 eV, is probably set by d or f levels. It would then be false for the other transitions, and this spectrum far from the real one.", "Every transition is moved up by 1.03 eV, which makes the least direct gap 1.92 eV, as in HSE06. The band gap in HSE06 is 1.51 eV, and without phonons nothing is absorbed between the two.", "The transition across r²SCAN+rVV10's least direct gap, at a point near k = (0.37, 1, 0), is weak: its Kane energy 2|p|²/m is 0.03 eV, as a mean over polarisations (0.00 along a, 0.00 along b and 0.10 along c). The first transition at that point whose mean Kane energy is 1 eV or more lies 1.75 eV higher.", "Some polarisation reaches 1 per μm at 1.93 eV, and at 2.12 eV all of them do, a spread of 0.19 eV. By axis, it is first reached at 1.94 eV along a, 2.12 eV along b and 1.93 eV along c.", "Up to 9 eV, the mean ε₂, smoothed by 0.1 eV, has peaks of 8.5 at 2.6 eV and 5.4 at 4.9 eV.", "Light of 589 nm lies above the direct gap, so the index there is the real part of a complex one, which we haven't tested and which can change fast with the wavelength. The mean index rises by 0.5287 from 656 to 486 nm, for an Abbe number of 4.3, which doesn't count, since the crystal absorbs at or near those wavelengths.", "Sunlight (AM1.5G) offers 28.5 mA/cm² above the band gap of 1.51 eV, of which a film 500 nm thick on a mirror, with no reflection at its front, absorbs 15.0 by direct transitions. With only the radiative loss of a perfect absorber with that gap, a film's efficiency would be 16.5%. With so indirect a gap a real film also absorbs with a phonon's help, as silicon does, and could be far more efficient. That is as uncertain as the absorption near the edge.", "The shift exceeds the gap that it corrects, so the strength of the absorption near the edge is uncertain.", "The remaining notes are on the crystal's structure and ground state.", "At its size, the gap in r²SCAN+rVV10 is typically 20 to 40% too narrow, by our tests, and can be under half the real one."], "on_the_method": {"known_error": "In our test on pyrite, in which so large a shift was set by d levels, this method put the edge of absorption over 1 eV too high."}}, "run_times": {"this_property": ["HSE06 single point with band energies (10 atoms, 48 k-points, bands at 6 k-points): 60 s on 32 vCPUs (AMD EPYC).", "r²SCAN+rVV10 single point with independent-particle optics, 2 runs (10 atoms, 120 k-points): 1.9 min (1 k-point for the optics, 27 empty bands) and 21 min (64 empty bands, k·p interpolation between the k-points) on 4 vCPUs (Intel Xeon).", "Together these used 2.1 vCPU-hours."]}}